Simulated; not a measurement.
{"formula": "Au3Sn2Bi2", "space_group": "C2/m", "property": "plasma frequency and Fermi velocity", "method": {"name": "r²SCAN+rVV10", "program": "The DFT code and BoltzTraP2 26.3.1", "known_error": "In our tests on 28 metals, its plasma frequencies missed the measured ones by 13% in the median and were mostly too high, most of all in the magnets Fe and FeSn, at 1.7 and 2.6 times the measured."}, "notes": ["BoltzTraP2 interpolated the bands from 897 irreducible k-points. The sums over the Fermi surface are at 300 K, without spin–orbit coupling. The plasma frequency is Drude's, unscreened. All electrons are taken to have one mean free path λ, which isn't calculated. Correlations that make electrons heavier are left out."], "values": {"plasma_frequency_eV": 5.49, "rms_fermi_velocity_1e5_m_per_s": 9.0, "resistivity_times_mean_free_path_1e-16_ohm_m2": 15.8, "lowest_plasma_frequency_eV": 4.25, "highest_plasma_frequency_eV": 6.11, "resistivity_times_mean_free_path_along_best_axis_1e-16_ohm_m2": 12.9, "resistivity_times_mean_free_path_along_worst_axis_1e-16_ohm_m2": 24.2}, "structure": {"cell": {"a": 12.854, "b": 4.321, "c": 7.494, "beta": 121.02}, "sites": [["Au", "2a", 0, 0, 0], ["Au", "4i", 0.2603, 0, 0.2588], ["Sn", "4i", 0.3649, 0, 0.0194], ["Bi", "4i", 0.1178, 0, 0.4722]], "relaxed_in": "r²SCAN+rVV10", "starting_structure": "a calculated one from the Alexandria database"}, "ground_state": {"method": "r²SCAN+rVV10", "program": "dft", "energy_above_hull_meV_per_atom": 24, "magnetic_order": "none"}, "notes_on_the_results": {"notes": ["The plasma frequency is 6.11 eV at 14° from c, 5.91 along b and 4.25 at 14° from the normal to the bc plane, with a root mean square of 5.49. On their own k-mesh, these sums have 0.36 states per eV and atom at the Fermi level.", "The resistivity times λ is 12.9 × 10⁻¹⁶ Ω m² at 12° from c, 14.0 along b and 24.2 at 12° from the normal to the bc plane, with a harmonic mean of 15.8.", "The remaining notes are on the crystal's structure and ground state.", "Spin–orbit coupling takes the ground state's density of states at the Fermi level from 0.35 to 0.27 per eV per atom."]}, "run_times": {"this_property": ["r²SCAN+rVV10 single point with band energies, 5 runs (7 atoms, 270 k-points): from 11 s (bands at 134 k-points) to 24 s (bands at 897 k-points) on 16 vCPUs, summing to 91 s.", "BoltzTraP2, band interpolation and Boltzmann transport, 3 runs (7 atoms): from 10 s (5 bands, 134 irreducible k-points) to 16 s (6 bands, 897 irreducible k-points) on 4 vCPUs (AMD EPYC), summing to 40 s.", "Together these used 27 vCPU-minutes."]}}